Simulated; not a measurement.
{"formula": "La2ZnIrO6", "space_group": "R-3", "property": "refractive index and optical absorption", "method": {"name": "r²SCAN by independent particles, moved to HSE06's gap, without excitons, local fields, phonons or spin–orbit coupling", "program": "The DFT code (and the DFT code for the ground state's spin–orbit coupling)", "known_error": "We have no test on magnets, and in our tests on 54 other crystals with direct gaps over 1.2 eV, it missed the refractive index measured below the gap by 3% on average."}, "notes": ["Spin–orbit coupling, which is left out, may change the gap and this spectrum.", "The onsets share the error of HSE06's gap. In our one test on a magnet of a 4d or 5d metal HSE06's gap was about 2 eV wider than the measured one, and in 44 magnetic insulators of 3d metals it missed by 0.7 eV on average.", "Coordinates of k are in the reciprocal axes of the conventional cell.", "The remaining notes are on the crystal's structure and ground state.", "The ground state's two gaps alone don't show whether spin–orbit coupling has inverted the bands.", "The magnetic orders were compared without spin–orbit coupling, which is strong on Ir, and can change which is lowest.", "r²SCAN can choose the wrong magnetic order, or give one to a crystal that really has none."], "caution": "Some of these results are doubtful; see the notes after them.", "structure": {"cell": {"a": 5.717, "c": 13.228}, "sites": [["La", "6c", 0, 0, 0.2511], ["Zn", "3a", 0, 0, 0], ["Ir", "3b", 0, 0, 0.5], ["O", "18f", 0.0047, 0.4197, 0.2487]], "relaxed_in": "r²SCAN", "starting_structure": "a calculated one from the Alexandria database"}, "values": {"refractive_index_at_long_wavelengths": 2.64, "electronic_permittivity": 6.97, "refractive_index_at_589_nm": 1.18, "refractive_index_at_589_nm_by_polarisation": {"across c": 1.27, "along c": 0.74}, "birefringence_at_long_wavelengths": 0.303, "birefringence_at_589_nm": 0.922, "abbe_number": null, "onset_of_direct_absorption_at_1_per_μm_eV": 1.43, "onset_above_band_gap_eV": 0.14, "onset_of_direct_absorption_at_10_per_μm_eV": 1.48, "direct_absorption_at_589_nm_per_μm": 15, "efficiency_of_an_ideal_solar_cell_0.5_μm_thick_by_direct_absorption_percent": 21.3}, "ground_state": {"method": "r²SCAN", "program": "The DFT code, and the DFT code for spin–orbit coupling, in r²SCAN's locally collinear form", "energy_above_hull_meV_per_atom": 25, "magnetic_order": "ferromagnetic", "kind_of_order_is_decided_in_this_method": false}, "notes_on_the_results": {"notes": ["Every transition is moved up by 1.27 eV, which makes the least direct gap 1.43 eV, as in HSE06. The band gap in HSE06 is 1.29 eV, and without phonons nothing is absorbed between the two.", "The transition across r²SCAN's least direct gap, at a point near k = (0.31, 0.17, 0.47), is weak: its Kane energy 2|p|²/m is 0.04 eV, as a mean over polarisations (0.07 across c and 0.00 along c). No transition at that point up to 3.0 eV higher has a mean Kane energy of 1 eV. But absorption is strong just above that gap, so the transition across the least direct gap doesn't describe the edge.", "The polarisations' onsets lie close together: their spread, from where one reaches 1 per μm to where all do, is 0.04 eV.", "Up to 8 eV, the mean ε₂, smoothed by 0.1 eV, has peaks of 10 at 1.7 eV, 2.5 at 5.3 eV and 6.6 at 7.3 eV.", "Light of 589 nm lies above the direct gap, so the index there is the real part of a complex one, which we haven't tested and which can change fast with the wavelength. The mean index rises by 0.4608 from 656 to 486 nm, for an Abbe number of 0.4, which doesn't count, since the crystal absorbs at or near those wavelengths.", "The mean indices, the absorption, its onsets and the efficiency are from n and k averaged over the three principal polarisations, whose permittivities are the eigenvalues of the complex tensor. The electronic permittivity is the mean of those eigenvalues in the static limit, and so needn't be the mean index squared. At 589 nm the three polarisations have indices of 0.67, 1.28 and 1.58, and coefficients 4πk/λ of 29, 12 and 2.6 per μm. The calculated state has less symmetry than the space group, so the principal polarisations aren't those that the space group singles out, and this spectrum is that of one domain. A figure across c is from ε averaged over that plane. Where the polarisations differ much, a real film or powder can be far from their mean, depending on its grains' size and orientation. Strong transitions at lower photon energies push at least one polarisation's ε₁ near or below zero there. Local fields and those transitions' lifetimes would move and weaken that resonance, so the values at this wavelength are only rough.", "Sunlight (AM1.5G) offers 36.2 mA/cm² above the band gap of 1.29 eV, of which a film 500 nm thick on a mirror, with no reflection at its front, absorbs 23.6 by direct transitions. With only the radiative loss of a perfect absorber with that gap, a film's efficiency would be 21.3%. That is as uncertain as the absorption near the edge.", "The shift exceeds the gap that it corrects, so the strength of the absorption near the edge is uncertain. Where that absorption is strong, the index is uncertain too, even at long wavelengths. In a magnet one shift for all transitions is crude, and those within an ion's own shell, which colour many such crystals, are missing. Its magnetic order, with its orbitals, has less symmetry than the given structure, and so adds to any difference between polarisations. Domains, or warmth, would average that part out. If p, d or f levels of Ir form a band edge, spin–orbit coupling mixes them, which can brighten a weak or forbidden transition, though not one that parity forbids. r²SCAN misplaces the f levels of La, so the transitions from or to them are unreliable.", "The order of its orbitals, or a slight distortion, splits polarisations that the given structure makes alike, so the spread of the onsets is unsure, and the birefringence may owe something to that order.", "HSE06 can hold up moments and open a false gap in a compound of a 4d or 5d metal that is really a metal, as many ruthenates and molybdates are.", "The remaining notes are on the crystal's structure and ground state.", "Another structure of this formula, one from the Materials Project in space group P2_1/c, lies 13 meV per atom below the crystal.", "The magnetic order is undecided, since the lowest states are too close to rank with confidence.", "A distortion to a lower symmetry strains the crystal by up to 0.9% and shifts atoms by up to 0.04 Å, which is averaged out in the structure that is given.", "Without a U, the gap in r²SCAN of a compound with moments on an open d shell can be several times too narrow.", "Spin–orbit coupling takes the ground state's largest spin moment from 0.47 to 0.08 μB.", "The two runs' gaps are 0.31 eV with the coupling and 0.09 eV without it. The gap with the coupling is given as it stands, so its difference from the ground state's own gap includes the change of PAW data. The spins' common axis was held where it started, and another may be lower in energy.", "With spin–orbit coupling, Ir's spin density can point many ways within each atom, and r²SCAN has no unique form for that. The run with it takes the locally collinear form, which follows the spin's direction at each point. The gap and Ir's spin can depend strongly on that choice, and on the code. The projected form, which is the DFT code's default and takes only the spin along one axis, tends to give narrower gaps, and the multicollinear form wider ones. None is known to be the most accurate."]}, "run_times": {"this_property": ["HSE06 single point with band energies (10 atoms, 60 k-points, bands at 11 k-points, spin-polarised): 33 s on 16 vCPUs (AMD EPYC).", "r²SCAN single point with independent-particle optics (10 atoms, 9×9×9 k-mesh, 102 bands, k·p interpolation between the k-points, spin-polarised): 88 s on 16 vCPUs (AMD EPYC).", "r²SCAN single point with independent-particle optics (10 atoms, 9×9×9 k-mesh, 1 k-point for the optics, 42 empty bands, spin-polarised): 89 s on 16 vCPUs (AMD EPYC).", "Together these used 56 vCPU-minutes."]}}